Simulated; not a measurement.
{"formula": "Ti2AlN", "space_group": "P6_3/mmc", "property": "the thermal expansion, the Grüneisen parameter, and the volume and bulk modulus when warm", "method": {"name": "quasi-harmonic phonons, starting from the crystal as relaxed in r²SCAN", "program": "The DFT code; the learned potential PET-OMAD; the learned potential PET-MAD; the learned potential PET-OMat", "settings": {"functional": "PBEsol", "axes": false}, "run_in": "PBEsol", "by_quantity": ["bulk modulus: PBEsol, Reuss's bound at 300 K, on the crystal relaxed again in that", "Grüneisen parameter: PBEsol, quasi-harmonic to first order, at 300 K, on the crystal relaxed again in that", "heat capacity: PBEsol, quasi-harmonic to first order, at constant pressure, with the electrons' part, if any, at 300 K, on the crystal relaxed again in that", "linear thermal expansion: PBEsol, quasi-harmonic to first order, at 300 K, on the crystal relaxed again in that; a mean over directions", "mean linear thermal expansion: PBEsol, quasi-harmonic to first order, on the crystal relaxed again in that; a mean over directions"], "in_general": "Phonons at a few wavevectors are calculated with the crystal pulled and pushed, after relaxing it in the chosen functional. Grüneisen's relation gives the expansion, at the volume of 0 K. Further anharmonicity and magnetic disorder are left out. For 50 simple crystals at 300 K, PBEsol and r²SCAN were typically 5–10% off measurement, and one time in ten a quarter off (Adachi, 2009; Corruccini and Gniewek, 1961; others). The DFT code gives the forces and stresses. Our own scripts take the compliance and the phonons by finite differences, and sum over the modes. Learned potentials, on structures that they relaxed, usually guide the choice of wavevectors and swelling.", "caveats": ["Learned potentials only chose its wavevectors and screened its stability.", "This first-order formula was chosen here over the full quasi-harmonic one because it matched measured expansions better, and this crystal may have been among those compared."]}, "values": {"mean_linear_thermal_expansion_at_300_K_by_PBEsol_in_10⁻⁶/K": 7.4, "mean_linear_thermal_expansion_from_300_to_1000_K_by_PBEsol_in_10⁻⁶/K": 8.7, "mean_Grüneisen_parameter_at_300_K_by_PBEsol": 1.39, "thermal_pressure_coefficient_at_300_K_by_PBEsol_in_MPa/K": 3.55, "Reuss_bulk_modulus_at_300_K_by_PBEsol_in_GPa": "158.6 (and 164.7 at 0 K without vibrations)", "heat_capacity_at_constant_pressure_at_300_K_by_PBEsol_in_J/(K·mol_of_atoms)": 20.1, "volume_at_300_K_with_vibrations_by_PBEsol_in_Å³_per_atom": "13.0 (and 12.86 without them)", "mean_linear_thermal_expansion_at_300_K_in_the_full_quasi-harmonic_approximation_by_PBEsol_in_10⁻⁶/K": 7.6, "share_of_the_positive_part_of_the_expansion_at_300_K_that_modes_with_a_negative_Grüneisen_parameter_cancel_by_PBEsol_in_%": 0}, "structure": {"cell": {"a": 2.976, "c": 13.622}, "sites": [["Ti", "4f", "1/3", "2/3", 0.5856], ["Al", "2c", "1/3", "2/3", 0.25], ["N", "2a", 0, 0, 0]], "relaxed_in": "r²SCAN", "starting_structure": "a calculated one from the Materials Project"}, "notes_on_the_results": {"notes": ["Thermal expansion, quasi-harmonic to first order, in the DFT code with PBEsol, after relaxing the crystal again in that method, to 12.86 Å³ per atom. The phonons are frozen waves at 2 special wavevectors, in supercells of up to 32 atoms, with the crystal pulled and pushed by up to 0.8%. The wavevectors were chosen by the learned potentials PET-OMAD and PET-MAD, which give 9.9 and 6.2 × 10⁻⁶/K for the mean coefficient, on structures that the potentials relaxed and DFT didn't. In our tests such a set typically missed a denser one's mean coefficient by 1%, and one time in ten by 4%.", "At 300 K the mean linear coefficient is 7.4 × 10⁻⁶/K. The mean coefficient is 2.5 at 100 K, 5.8 at 200 K, 8.1 at 400 K, 8.5 at 500 K, 9.0 at 700 K, 9.3 at 1000 K and 9.5 at 1300 K, and averages 8.7 from 300 to 1000 K. The modes and the stiffness are kept as at 0 K, so a real crystal's coefficient usually rises further when hot.", "At 300 K the coefficient is the mean Grüneisen parameter, 1.39, times the heat capacity, 2.56 J/(K cm³), over three times the bulk modulus, 160.7 GPa by Reuss's bound, all at the volume that zero-point motion gives at 0 K. The first two multiply to the thermal pressure coefficient, by which the pressure rises at fixed volume: 3.55 MPa/K. The full quasi-harmonic approximation, which lets the crystal soften as it swells and here, as a simplification, takes each frequency as a straight line in the strain, gives 7.6 × 10⁻⁶/K, which is no surer.", "The lowest third of the modes, at 207 cm⁻¹ on average and with 50% of their kinetic energy on Ti, have a Grüneisen parameter of 1.34, and add 2.7 × 10⁻⁶/K to the mean coefficient. For the middle third (294 cm⁻¹, 73% on Ti) those are 1.50 and 2.8, and for the highest (535 cm⁻¹, 68% on N) 1.32 and 1.7. In our test, a finer set of wavevectors typically moved such a parameter by under 0.1, but by up to 0.4, and a frequency by up to 6%. The electrons add 0.1 × 10⁻⁶/K to the mean coefficient. No mode at these wavevectors has a negative Grüneisen parameter.", "Zero-point motion changes the static crystal's volume by +0.67%, and warming to 300 K by a further +0.36%, which makes 13.00 Å³ per atom. That takes the bulk modulus from the static crystal's 164.7 GPa to 158.6. The heat capacity at 300 K is 20.0 J/(K·mol of atoms) at constant volume, and 20.1 at constant pressure. Of each, 0.3 is the electrons'.", "The calculated modes' frequencies follow, in cm⁻¹ at the volume of 0 K, with each one's Grüneisen parameter under an even pressure in brackets. At q = (1/4, 0, 1/2), which stands for 50.0% of the zone: 2 × 153 (1.16), 2 × 159 (1.03), 2 × 203 (1.55), 2 × 224 (1.28), 2 × 238 (1.84), 2 × 261 (1.39), 2 × 277 (1.35), 2 × 324 (1.75), 2 × 363 (1.58), 2 × 556 (1.29), 2 × 600 (1.21), 2 × 614 (1.18). At q = (1/4, 1/4, 1/2), which stands for 50.0% of the zone: 2 × 190 (1.05), 2 × 235 (1.60), 2 × 251 (1.24), 2 × 269 (1.41), 2 × 275 (1.66), 2 × 295 (1.42), 2 × 314 (1.26), 2 × 343 (1.77), 2 × 359 (1.38), 2 × 551 (1.33), 2 × 616 (1.18), 2 × 622 (1.28). Here q is in the reciprocal axes of the conventional cell.", "In DFT the crystal is stable at the wavevectors that were calculated, near the volume that zero-point motion gives it, and hasn't been tested elsewhere. The electrons are smeared by 0.25 eV, which can hide an instability that comes from states near the Fermi level. The crystal is stable throughout the zone in the learned potentials PET-OMAD, PET-MAD and PET-OMat, on structures that the potentials relaxed and DFT didn't. Left out are defects, melting and other changes of phase, and any anharmonicity beyond the modes' shift with strain."], "on_the_method": {"caveats": ["The wavevectors were chosen by the learned potentials PET-OMAD and PET-MAD, which give 9.9 and 6.2 × 10⁻⁶/K for the mean coefficient, on structures that the potentials relaxed and DFT didn't. In our tests such a set typically missed a denser one's mean coefficient by 1%, and one time in ten by 4%.", "For the middle third (294 cm⁻¹, 73% on Ti) those are 1.50 and 2.8, and for the highest (535 cm⁻¹, 68% on N) 1.32 and 1.7. In our test, a finer set of wavevectors typically moved such a parameter by under 0.1, but by up to 0.4, and a frequency by up to 6%."]}}, "run_times": {"this_calculation": ["PBEsol single point, 12 runs (8 atoms): from 5 s (128 k-points) to 20 s (1,156 k-points) on 4 vCPUs (Intel Xeon), summing to 3.0 min.", "PBEsol single point, 14 runs (32 atoms, 72 k-points): 16 to 31 s each on 16 vCPUs, summing to 4.8 min.", "PBEsol relaxation (8 atoms, 441 k-points, 6 steps): 10 s on 4 vCPUs (Intel Xeon).", "The learned potential PET-OMAD, relaxation, and quasi-harmonic phonons in supercells (8-atom unit cell): 95 s on 4 vCPUs (AMD EPYC).", "The learned potential PET-MAD, relaxation, and quasi-harmonic phonons in supercells (8-atom unit cell): 1.7 min on 4 vCPUs (AMD EPYC).", "The learned potential PET-OMat, relaxation, and quasi-harmonic phonons in supercells (8-atom unit cell): 1.7 min on 4 vCPUs (AMD EPYC).", "Together these used 1.8 vCPU-hours."]}}